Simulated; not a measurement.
{"formula": "Rb2Pu3O8(SeO3)2", "space_group": "P-1", "property": "relaxed structure and formation energy", "method": {"name": "r²SCAN+U (U = 1 eV on Pu)", "program": "dft", "known_error": "On 18 oxides and halides of Np and Pu in our tests, each left out of the fit of its elements' energies, it missed measured formation enthalpies by 0.04 eV per atom on average, but, partly against estimated enthalpies, it put some halides 0.05 to 0.27 too low."}, "notes": ["The values with spin–orbit coupling rest on a further run, with no atom moved and the spins started along c. All the others leave it out.", "The hull is built from a list of measured and predicted phases of these elements, in the same method. Most of those were relaxed by a learned potential and then loosely by DFT, which in a few left the potential's cell as it was.", "The energies of the metals with a U, and of O₂, F₂ and Cl₂, each have a shift that is fitted to measured formation enthalpies.", "The density takes Pu's mass number as 244.", "A label such as Pu1 counts that element's sites, in the structure's order.", "The formation energy is relative to bcc Rb, Pu's fitted energy, trigonal Se and O₂'s fitted energy.", "Our list of phases has no other structure of this formula, so none was compared.", "The moments on plutonium are the spins alone, without the orbital moment, which opposes the spin and is usually as large or larger. The real moments on plutonium, and their order, may be quite different, or they may vanish.", "Plutonium has no stable isotope, so this crystal is radioactive.", "The formation energy isn't corrected for spin–orbit coupling.", "In our tests on NpO₂ and PuO₂, the gap in r²SCAN+U was 0.9 to 1.4 eV too narrow (against the measured gaps in McCleskey et al., J. Appl. Phys. 113, 013515, 2013).", "r²SCAN+U can choose the wrong magnetic order, or give one to a crystal that really has none."], "caution": "Some of these results are doubtful; see the notes after them.", "structure": {"cell": {"a": 6.946, "b": 7.169, "c": 8.443, "alpha": 108.33, "beta": 100.32, "gamma": 101.84}, "sites": [["Rb", "2i", 0.2811, 0.6429, 0.1772], ["Pu", "1a", 0, 0, 0], ["Pu", "2i", 0.4063, 0.8093, 0.7775], ["Se", "2i", 0.1495, 0.3136, 0.4337], ["O", "2i", 0.0396, 0.7091, 0.7389], ["O", "2i", 0.0694, 0.2044, 0.9266], ["O", "2i", 0.2824, 0.561, 0.4905], ["O", "2i", 0.3123, 0.9645, 0.0159], ["O", "2i", 0.2763, 0.178, 0.3089], ["O", "2i", 0.3741, -0.0003, 0.6928], ["O", "2i", 0.4313, 0.6107, 0.8552]], "relaxed_in": "r²SCAN+U (U = 1 eV on Pu)", "before_relaxation": {"source": "a guess, made by putting other elements into another crystal's structure, and relaxing or resizing it with learned potentials", "space_group": "P-1", "cell": {"a": 6.903, "b": 7.415, "c": 8.418, "alpha": 110.15, "beta": 100.77, "gamma": 98.46}, "sites": [["Rb", "2i", 0.3035, 0.6526, 0.1952], ["Pu", "1a", 0, 0, 0], ["Pu", "2i", 0.3952, 0.8159, 0.7719], ["Se", "2i", 0.1583, 0.3215, 0.4533], ["O", "2i", 0.0283, 0.7543, 0.7398], ["O", "2i", 0.0436, 0.1955, 0.922], ["O", "2i", 0.2287, 0.5651, 0.4909], ["O", "2i", 0.3129, 0.9825, 0.0247], ["O", "2i", 0.3369, 0.2229, 0.3642], ["O", "2i", 0.3625, 0.0021, 0.6868], ["O", "2i", 0.4206, 0.6199, 0.8477]]}}, "values": {"formation_energy_eV_per_atom": -2.19, "energy_above_hull_meV_per_atom": 42, "band_gap_eV": 1.51, "gap_is_direct": false, "least_direct_gap_eV": 1.55, "density_g_per_cm3": 5.66, "volume_Å3_per_atom": 17.95, "magnetic_order": "ferromagnetic", "kind_of_order_is_decided_in_this_method": false, "net_moment_μB_per_formula_unit": 6.0, "band_gap_with_spin_orbit_eV": 1.45, "dimensions_of_bonding": 3, "is_polar": false, "nearest_neighbours_Å": {"Se–O": 1.69, "Pu–O": 1.76, "Rb–O": 2.88}, "neighbours": {"Rb": "8 O at 2.88 to 3.35 Å [1 more O at 3.65 Å]", "Pu1": "8 O (2 at 1.78, 2 at 2.22 and 4 at 2.62 to 2.69 Å, the nearest two 180° apart)", "Pu2": "7 O (2 at 1.76 to 1.77 and 5 at 2.25 to 2.44 Å, the nearest two 178° apart) [distorted PuO₇ pentagonal bipyramid]", "Se": "3 O (2 at 1.69 and 1 at 1.72 Å) [SeO₃ trigonal pyramid]", "O1": "1 Se at 1.72 Å, 2 Pu at 2.43 and 2.62 Å and 1 Rb at 3.35 Å", "O2 and O7": "1 Pu at 1.77 to 1.78 Å and 2 Rb at 2.96 to 3.05 Å", "O3": "1 Se at 1.69 Å, 1 Pu at 2.39 Å and 1 Rb at 2.88 Å", "O4": "3 Pu (1 at 2.22, 1 at 2.25 and 1 at 2.28 Å) and 1 Rb at 3.02 Å", "O5": "1 Se at 1.69 Å and 2 Pu at 2.44 and 2.69 Å", "O6": "1 Pu at 1.76 Å and 1 Rb at 2.88 Å"}, "shortest_distances_of_other_pairs_Å": {"Pu–Pu": 3.69, "Rb–Pu": 3.94}, "lowest_mixture_of_other_formulas": [{"formula": "Rb2Se2O7", "space_group": "C2/c", "share_of_atoms": 0.524, "formation_energy_eV_per_atom": -1.304, "structure_is_from": "the Materials Project"}, {"formula": "PuO2", "space_group": "Fm-3m", "share_of_atoms": 0.429, "formation_energy_eV_per_atom": -3.613, "structure_is_from": "the Materials Project"}, {"formula": "O2", "share_of_atoms": 0.048}], "energy_above_that_mixture_meV_per_atom": 42}, "notes_on_the_results": {"notes": ["DFT reaches this structure both by itself and after a learned potential has taken the relaxation's first steps. No distortion of lower symmetry was looked for, except any that an order of spins or orbitals brings, so the crystal may be unstable against one.", "The crystal's relaxation moved far from the starting structure.", "Through its 8 O, Pu1 shares edges with 4 Pu and 2 Se. Through its 7 O, Pu2 shares edges with 3 Pu, and corners with 3 Se. Through its 3 O, Se shares an edge with 1 Pu, and corners with 3 Pu. That count leaves out Rb.", "The magnetic order is undecided, since the lowest states are too close to rank with confidence.", "Occupations of the f shells' natural orbitals, out of 1 for each spin, with U = 1 eV on Pu: Pu1, majority 0.99 × 2, 0.67, 0.38, 0.32, 0.16, 0.10 and minority 0.58, 0.26, 0.23, 0.13, 0.07, 0.04, 0.01; Pu2, majority 0.99, 0.98, 0.67, 0.34 × 2, 0.11 × 2 and minority 0.59, 0.25, 0.24, 0.10, 0.09, 0.04, 0.02. These 5f orbitals are found without spin–orbit coupling, which would mix them, so the real states are combinations of them.", "The electrons with a U may settle in several states, and this is the lowest that a search found in this cell.", "The band gap is indirect, from Γ to the zone-boundary point k = (0.5, 0, 0). Both edges of the gap belong to the majority spin. The least direct gap within one spin lies at Γ. Here k is in the reciprocal axes of the conventional cell."]}, "run_times": {"relaxation_and_ground_state": ["The learned potential PET-OMat, first guess at the structure, which DFT may not use (21 atoms): 11 s on 4 vCPUs (Intel Xeon).", "r²SCAN+U single point, 29 runs (spin-polarised): from 14 s (21 atoms, 24 k-points, light settings) to 9.7 min (42 atoms, 60 k-points) on 16 vCPUs, summing to 50 min.", "r²SCAN+U single point, 8 runs (21 atoms, 18 k-points, light settings): from 28 s to 2.6 min (spin-polarised) on 4 vCPUs (Intel Xeon), summing to 12 min.", "r²SCAN+U search for the lowest filling of the orbitals, 3 runs (21 atoms, 8 k-points, spin-polarised, light settings): 79 s to 7.7 min each on 4 vCPUs (Intel Xeon), summing to 13 min.", "r²SCAN+U relaxation, 2 runs (21 atoms, spin-polarised): 4.2 min (18 k-points, 10 steps) and 4.7 min (36 k-points, 16 steps) on 16 vCPUs.", "r²SCAN+U single point with band energies, 3 runs (21 atoms, spin-polarised): from 27 s (18 k-points, bands at 17 k-points) to 4.2 min (120 k-points, bands at 146 k-points) on 16 vCPUs, summing to 7.5 min.", "r²SCAN+U+SOC single point with band energies (21 atoms, 18 k-points, bands at 17 k-points): 4.2 min on 16 vCPUs (Intel Xeon).", "Together these used 20 vCPU-hours."]}}